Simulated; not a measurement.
{"formula": "AgGaS2", "space_group": "Pna2_1", "property": "surface energy and band edges", "of": {"face": "(0 1 0)", "termination": "S, with AgGa at 0.14 Å beneath it as cut"}, "method": {"name": "r²SCAN on a slab, with HSE06 for the band edges that are marked so", "program": "dft", "known_error": "In our tests on ten faces, ionisation energies were on average 0.4 eV off in HSE06 and 0.8 in r²SCAN, and up to 1.1 and 1.7 too low (MgO), and seven faces' affinities 0.3 and 0.4 eV off on average, and up to 0.9 and 1.2; the surface energy is untested."}, "notes": ["The cut breaks 4.7 Ag–S (2.57 Å) and 4.7 Ga–S (2.27 Å) bonds per nm², for the two new faces together.", "The slab is bare and stoichiometric. A learned potential (PET-OMat) chose its cut and starting positions, from which r²SCAN relaxed it, with its middle held. A reconstruction may have been missed.", "The remaining notes are on the crystal's structure and ground state.", "r²SCAN puts Cu's and Ag's filled d levels too high, so such a compound's gap is typically 0.6 to 1.1 eV too narrow, and can close."], "values": {"surface_energy_J_per_m2": 0.42, "ionisation_energy_eV": 6.17, "electron_affinity_eV": 4.45, "ionisation_energy_hse06_eV": 6.63, "electron_affinity_hse06_eV": 4.24, "gap_at_face_eV": 1.71, "tensile_surface_stress_averaged_over_directions_N_per_m": 0.3, "outer_atoms_move_out_from_slab_middle_A": {"S": 0.32}}, "structure": {"cell": {"a": 6.631, "b": 8.043, "c": 6.478}, "sites": [["Ag", "4a", 0.0856, 0.1263, 0], ["Ga", "4a", 0.0689, 0.6261, 0.008], ["S", "4a", 0.0589, 0.6083, 0.6545], ["S", "4a", 0.1001, 0.1404, 0.6097]], "relaxed_in": "r²SCAN", "starting_structure": "a guess, made by putting other elements into another crystal's structure, and relaxing or resizing it with learned potentials", "slab": {"atoms": 48, "thickness_A": 24.1, "surface_cell": {"a": 6.48, "b": 6.63, "gamma": 90.0}}}, "ground_state": {"method": "r²SCAN", "program": "dft", "energy_above_hull_meV_per_atom": 0, "magnetic_order": "none"}, "notes_on_the_results": {"notes": ["Another cut of this face gives 0.43 J/m²."]}, "run_times": {"this_property": ["The learned potential PET-OMat, first guess at the structure, which DFT may not use (16 atoms): 10 s on 4 vCPUs (AMD EPYC).", "The learned potential PET-OMat, screening and relaxations of candidate slabs, 3 runs (at most 128 atoms): from 79 s (1 face) to 10 min (14 faces) on 16 vCPUs, summing to 13 min.", "r²SCAN relaxation in a fixed cell, 8 runs (cell with vacuum): from 17 s (32 atoms, 6 k-points, 5 steps) to 39 s (48 atoms, 6 k-points, 7 steps) on 16 vCPUs (AMD EPYC), summing to 3.6 min.", "r²SCAN single point, 13 runs: from 11 s (32 atoms, 12 k-points, cell with vacuum) to 12 min (96 atoms, 27 k-points, cell with vacuum) on 16 vCPUs, summing to 21 min.", "r²SCAN single point, 9 runs: from 18 s (16 atoms, 48 k-points) to 54 s (32 atoms, 8 k-points, cell with vacuum) on 4 vCPUs (AMD EPYC), summing to 4.1 min.", "r²SCAN single point with band energies, 4 runs (48 atoms, cell with vacuum): from 47 s (8 k-points, bands at 14 k-points) to 68 s (12 k-points, bands at 20 k-points) on 16 vCPUs (AMD EPYC), summing to 3.8 min.", "r²SCAN single point with band energies, 2 runs (16 atoms, bands at 1 k-point): 11 s (24 k-points) and 15 s (36 k-points) on 4 vCPUs (AMD EPYC).", "HSE06 single point with band energies (16 atoms, 36 k-points, bands at 1 k-point): 19 s on 16 vCPUs (AMD EPYC).", "HSE06 single point, 4 runs (32 atoms, 4 k-points, cell with vacuum): 30 to 47 s each on 16 vCPUs (AMD EPYC), summing to 2.5 min.", "Together these used 12 vCPU-hours.", "These runs were for 6 cuts of its faces together."]}}